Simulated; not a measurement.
{"material": "amorphous Be₀.₅Hf₀.₅O₀.₉₁N₀.₃₉ on Si", "family": "amorphous insulators on silicon, germanium and other cubic channels", "design": {"channel": "Si", "host": "Hf", "guest": "Be", "share": 0.5, "nitrogen": 0.3}, "what": "band alignment of amorphous Be₀.₅Hf₀.₅O₀.₉₁N₀.₃₉ and Si(001), as the mean of 10 stacks", "method": "A stack is periodic, with two abrupt interfaces on Si(001), and has no native oxide, interlayer, hydrogen or fixed charge. The insulator has just enough extra anions to take the electrons of the faces' cut bonds. The insulator was melted and quenched between the faces by the learned potential PET-MAD, with every mass set to 25 u, under restraints that keep the channel whole, its back bonds free of anions, the anions apart and the film unpolarised. Then r²SCAN relaxed it for up to about eight steps at one k-point, with the channel's inner planes held, and lined up the two sides by the potentials at their atoms. The insulator's edges are medians over 6 cells of the glass alone, which PET-MAD quenched and r²SCAN relaxed. They are from PBE0 with 1/ε∞ of exact exchange, in one snapshot of PET-MAD's zero-point and 300 K vibrations. The channel's edges are HSE06's at r²SCAN's lattice, with the valence edge raised as spin–orbit coupling raises r²SCAN's. The code is our DFT code, but for the channel's lattice and spin–orbit shift and the glass's ε∞, which are VASP's. The optical permittivity is from r²SCAN in VASP.", "check_against_measurements": {"summary": "This method failed its check, against internal photoemission from one group on 12 channels and photoemission from seven groups on silicon. Between channels, a change in the insulator's conduction edge over the channel's valence edge was 0.68 eV off (root mean square), where 0.5 was allowed and predicting no change gives 0.70. A change of insulator was 0.69 eV off for electrons, against 0.64, and 0.87 for holes, against 0.92. Without silica, both were about twice as far off as predicting no change. Against internal photoemission, the conduction edges of insulators other than silica lay 0.5 eV too low on silicon, on average, and 0.5 eV too high on germanium. Barriers for holes were 0.7 eV too high on average, and Al₂O₃'s and HfO₂'s on silicon 0.9 to 2.3 eV too high. Nine of the alloy channels weren't compared, SiGe among them. The channel's gap, which the barrier for electrons subtracts, is unchecked, as are the density, the permittivity and the bonds.", "properties": {}}, "caveats": ["The potential feels no long-range field, and it sets where the ions near the interface end up, and so the interface's dipole. Melting eight pairs again in r²SCAN moved their mean barriers by up to 0.7 eV, and the standard errors leave that out.", "A stack has a gap if r²SCAN gives it over 0.3 eV at its one k-point. The others are averaged in, and the mean is unsound if they are the majority.", "By our own rule, a cell is partly crystallised if its cations' strongest Bragg peak is over half a perfect crystal's. Glassy ones have 0.15 to 0.4 of it, and some lie between.", "The hybrid's gaps of these glasses can miss those of real films by about 2 eV either way. Silica's is 9.9 eV against a measured 8.9 (Afanas'ev and Stesmans, 2000)."], "against_photoemission": "This very pair wasn't compared. In the check's Al₂Hf₂O₇ on Si, the insulator's conduction edge over the channel's valence edge is 0.76 eV below one group's measured value, and the barrier for holes is 1.77 eV above one group's measured value. In the check's HfO₂ on Si, the insulator's conduction edge over the channel's valence edge is 0.65 eV below the median of 3 series of measurements (whose values span 0.1 eV), and the barrier for holes is 1.12 eV above the median of 6 series of measurements (whose values span 0.6 eV). In the check's Hf₀.₇Si₀.₃O₂ on Si, the insulator's conduction edge over the channel's valence edge is 0.37 eV below the median of 2 series of measurements (whose values span 0.5 eV), and the barrier for holes is 1.20 eV above the median of 2 series of measurements (whose values span 0.6 eV). In the check's Hf₀.₉Si₀.₁O₂ on Si, the insulator's conduction edge over the channel's valence edge is 0.25 eV below one group's measured value, and the barrier for holes is 0.63 eV above one group's measured value. Nitrogen moves the valence edge, and this design may miss by another amount.", "percent_of_stacks_with_a_gap": 80.0, "channel_gap_ev": 1.117, "values": {"electron_barrier_ev": 1.34, "hole_barrier_ev": 2.327, "insulator_gap_ev": 4.784, "density_g_cm3": 7.289, "optical_permittivity": 4.401}, "standard_errors_of_sampling": {"electron_barrier_ev": 0.153, "hole_barrier_ev": 0.111, "insulator_gap_ev": 0.12, "density_g_cm3": 0.093, "optical_permittivity": 0.043}, "standard_deviation_between_stacks_ev": 0.317, "with_the_glass_edges_from": {"r2scan": {"electron_barrier_ev": 0.824, "hole_barrier_ev": 1.603}, "hse06": {"electron_barrier_ev": 1.129, "hole_barrier_ev": 2.164}, "dielectric_dependent_pbe0_at_rest": {"electron_barrier_ev": 1.432, "hole_barrier_ev": 2.403}}, "partly_crystallised_but_counted_with_the_rest": {"stacks": "0 of 10", "cells_of_the_glass": "0 of 6"}, "definitions": "The barrier for holes is the channel's valence edge less the insulator's, and that for electrons is the insulator's conduction edge less the channel's. By our own rule, the glass's valence edge passes over one filled level for every 20 anions, which in oxides usually puts it 0.2 to 0.7 eV under the highest, and with nitrogen can put it further. Its conduction edge passes over up to as many empty levels that are spread over fewer than ten atoms.", "run_times": ["r²SCAN and HSE06 on the channel's crystal in our DFT code (8 atoms): 26 s on 16 vCPUs (Intel Xeon).", "melt, quench and vibrations of the glass with PET-MAD, 6 runs (120 atoms): 2,384 to 2,789 s each on 4 vCPUs (AMD EPYC).", "r²SCAN relaxation of the glass in our DFT code, 6 runs (120 atoms): 161 to 2,088 s each on 16 vCPUs (AMD EPYC, Intel Xeon).", "levels of the glass in our DFT code, once with HSE06 and twice with dielectric-dependent PBE0, 6 runs (120 atoms): 482 to 999 s each on 16 vCPUs (AMD EPYC, Intel Xeon).", "melt and quench of the insulator on the channel with PET-MAD, 10 runs (240 atoms): 552 to 3,649 s each on 16 vCPUs (AMD EPYC, Intel Xeon).", "r²SCAN relaxation of the stack in our DFT code, 10 runs (240 atoms): 148 to 358 s each on 16 vCPUs (AMD EPYC, Intel Xeon)."]}